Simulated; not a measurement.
{"formula": "BiHP4O12", "space_group": "P-1", "property": "Bader charges", "method": {"name": "r²SCAN, with Bader's analysis of the density", "program": "our DFT code", "known_error": "In our tests on over 100 crystals, our DFT code's and VASP's mean charges of an element differed by 0.01 e in the median, and by about 0.3 e at most, in perchlorates, where our DFT code's match a calculation with all the electrons."}, "notes": ["Sites are numbered by element in the order of the structure's list, and are given only where an element's atoms differ by 0.05 e or more.", "A Bader charge is not an oxidation state: in a salt it's usually smaller, and in an alloy it also counts how the atoms share the space.", "Our own script averages the atoms' charges, and gives any maximum of the density on a bond between two like atoms of a non-metal or metalloid to those atoms.", "The values leave out spin–orbit coupling.", "The remaining notes are on the crystal's structure and ground state.", "With spin–orbit coupling a gap in r²SCAN is usually too narrow, so it needn't be nearer the real one than the gap without."], "values": {"mean_charges_e": {"Bi": 2.26, "H": 0.68, "P": 3.88, "O": -1.54}, "charges_of_unlike_sites_e": {"O1": -1.52, "O2": -1.53, "O3": -1.52, "O4": -1.59, "O5": -1.6, "O6": -1.52, "O7": -1.51, "O8": -1.51, "O9": -1.45, "O10": -1.51, "O11": -1.6, "O12": -1.6}, "mean_basin_volumes_Å3": {"Bi": 17.1, "H": 1.5, "P": 2.8, "O": 16.2}}, "structure": {"cell": {"a": 7.106, "b": 8.645, "c": 8.877, "alpha": 98.75, "beta": 112.02, "gamma": 107.86}, "sites": [["Bi", "2i", 0.0966, 0.2636, 0.261], ["H", "2i", 0.482, 0.8579, 0.7583], ["P", "2i", 0.0795, 0.3855, 0.6599], ["P", "2i", 0.2073, 0.1921, 0.893], ["P", "2i", 0.3884, 0.7104, 0.42], ["P", "2i", 0.4304, 0.8708, 0.1591], ["O", "2i", 0.0416, 0.0305, 0.7563], ["O", "2i", 0.1125, 0.5678, 0.696], ["O", "2i", 0.1734, 0.3156, 0.5547], ["O", "2i", 0.1709, 0.3526, 0.8421], ["O", "2i", 0.1793, 0.7372, 0.4252], ["O", "2i", 0.1927, 0.8009, 0.0421], ["O", "2i", 0.2414, 0.2122, 0.0716], ["O", "2i", 0.3226, 0.5407, 0.3012], ["O", "2i", 0.4331, 0.9385, 0.8092], ["O", "2i", 0.4429, 0.2393, 0.3985], ["O", "2i", 0.4494, 0.2286, 0.9026], ["O", "2i", 0.4783, 0.8585, 0.3452]], "relaxed_in": "r²SCAN", "starting_structure": "a measured one from the Crystallography Open Database"}, "ground_state": {"method": "r²SCAN", "program": "our DFT code", "energy_above_hull_meV_per_atom": 0, "magnetic_order": "none"}, "notes_on_the_results": {"notes": ["The remaining notes are on the crystal's structure and ground state.", "Without spin–orbit coupling, a wide gap in r²SCAN of an oxide of Bi is typically within about 10% of the measured edge of absorption."]}, "run_times": {"this_property": ["Our DFT code, r²SCAN single point with Bader charges (36 atoms, 96 k-points): 29 s on 16 vCPUs (AMD EPYC)."]}}